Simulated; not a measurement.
{"formula": "U3Ru4Al12", "space_group": "P6_3/mmc", "property": "magnetic ground state among collinear orders", "method": {"name": "r²SCAN", "program": "dft", "known_error": "On compounds of Ce, Yb and the actinides in our tests, it told rightly whether a magnet has a net moment or is an antiferromagnet in 29 of 41, and gave moments to 30 of 43 that have no magnetic order. Its competing phases and elements may have used any of our builds. Put on one zero, their energies agreed within 0.13 meV per atom in nine of ten, but about one magnetic run in fifty ended in another state."}, "notes": ["The moments are spins alone, and a site's is that within a sphere whose radius is about 0.4 of its atom's shortest bond.", "A label such as Ru2 counts that element's sites, in the structure's order.", "The values with spin–orbit coupling rest on a further run, with no atom moved and the spins started along c. All the others leave it out. A small change in an actinide's spin doesn't show that the coupling matters little.", "A partly filled 5f shell has several states in r²SCAN, and a calculation can end in one that is up to 0.1 eV per atom above the lowest, with another gap and another ranking of the magnetic orders. In our tests, r²SCAN's volumes for metals with moments on uranium ran from 4% too small to 7% too large.", "The moments on uranium are the spins alone, without the orbital moment, which opposes the spin and is usually as large or larger. The real moments on uranium, and their order, may be quite different, and in many such metals they vanish.", "DFT can miss strong correlation in the 5f bands of uranium, so the real states at the Fermi level may be quite different.", "r²SCAN can give a metal moments that are too large, or that the real one lacks, and can choose the wrong order."], "caution": "Some of these results are doubtful; see the notes after them.", "values": {"magnetic_order": "antiferromagnetic", "kind_of_order_is_decided_in_this_method": true, "net_moment_μB_per_formula_unit": 0.0, "site_moments_μB": {"U": [2.2, -2.2, 2.07, -2.07], "Ru2": [0.04, -0.04, 0.0]}, "with_spin_orbit": {"sizes_of_spin_moments_μB": {"U": 1.92}}, "without_it_on_the_same_k_points": {"sizes_of_spin_moments_μB": {"U": {"from": 2.07, "to": 2.2}}}, "list_of_orders_from_another_structure_or_filling": [{"order": "spins opposed in 1/3 of the U–U pairs at 3.51 Å, 1/3 at 5.32 Å, 1/3 at 5.62 Å and 1/3 at 6.63 Å", "energy_meV_per_magnetic_atom": -13.1}, {"order": "the ground state's order (spins opposed in 2/3 of the U–U pairs at 3.51 Å, 2/3 at 5.32 Å, 2/3 at 5.62 Å and 1/3 at 6.63 Å)", "energy_meV_per_magnetic_atom": -4.6}, {"order": "spins opposed in 2/3 of the U–U pairs at 3.51 Å, 2/3 at 5.32 Å, 1/3 at 5.62 Å and 2/3 at 6.63 Å", "energy_meV_per_magnetic_atom": -3.7}, {"order": "spins opposed in 2/3 of the U–U pairs at 3.51 Å, none at 5.32 Å, all at 5.62 Å and 1/3 at 6.63 Å", "energy_meV_per_magnetic_atom": -3.4}, {"order": "parallel spins", "energy_meV_per_magnetic_atom": 0}]}, "structure": {"cell": {"a": 8.821, "c": 9.428}, "sites": [["U", "6h", 0.1968, 0.3936, 0.25], ["Ru", "2a", 0, 0, 0], ["Ru", "6g", 0.5, 0, 0], ["Al", "2b", 0, 0, 0.25], ["Al", "4f", "1/3", "2/3", 0.011], ["Al", "6h", 0.562, 0.124, 0.25], ["Al", "12k", 0.1613, 0.3226, 0.5788]], "relaxed_in": "r²SCAN", "starting_structure": "a calculated one from the Open Quantum Materials Database"}, "ground_state": {"method": "r²SCAN", "program": "dft", "energy_above_hull_meV_per_atom": 8}, "notes_on_the_results": {"notes": ["By their coarse meshes of k-points, the list's energies can be several meV off.", "The runs in the list of orders had another structure, spin state or filling of the orbitals than the ground state, so their energies don't measure the coupling of its spins.", "With no atom moved, an order that alternates from cell to cell lies 11 meV per U lower than the order that the search found.", "Spins are opposed in 2/3 of the U–U pairs at 3.61 Å and in 2/3 at 5.21 Å.", "This is the lowest state found from 13 collinear starts. The list's distances and energies, per U, are from rougher runs with fewer k-points, on the structure to which parallel spins first relaxed. With the two compared states relaxed and with the full k-points, this state lies 9.2 meV per U below parallel spins. The order that is lowest in the list was relaxed too, and ended clearly higher. The list leaves out further states, from −3.3 up.", "Parallel spins gain 31 meV per U in another structure, to which an opposed order led, and the comparison allows for that. Much of that gain may come from another filling of the f orbitals, and not from the atoms' moves.", "In its magnetic order, a distortion shifts atoms by up to 0.05 Å, which is averaged out in the structure that is given."]}}